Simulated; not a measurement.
{"formula": "NiPd(NH3)4(C2O4)2·4H2O", "space_group": "I222", "property": "band gap and magnetic moments under pressure", "method": {"name": "r²SCAN+U+rVV10 (U = 2.4 eV on Ni), from cells of slightly less and more volume with the shape and atoms relaxed, at 0 K", "program": "dft", "known_error": "In our tests of r²SCAN on nine mostly stiff crystals without moments, the gap's dE/d ln V was on average 1.0 eV from the measured one and its dE/dP 7 meV per GPa, though a soft crystal's error per GPa can be many times that, and those tests say nothing of a magnet's slopes."}, "notes": ["Its molecules, chains or layers are only weakly bound to one another, so the modulus, and any slope per GPa, is rough.", "The remaining notes are on the crystal's structure and ground state.", "In our tests on oxides of divalent Mn or Ni, the gap in r²SCAN with a U was mostly too narrow, by up to 1.8 eV.", "r²SCAN+U+rVV10 can choose the wrong magnetic order, or give one to a crystal that really has none."], "caution": "Some of these results are doubtful; see the notes after them.", "structure": {"cell": {"a": 7.108, "b": 7.07, "c": 14.952}, "sites": [["N", "8k", 0.002, 0.2084, 0.5954], ["H", "8k", 0.001, 0.3605, 0.9454], ["H", "8k", 0.0121, 0.1496, 0.6576], ["H", "8k", 0.1102, 0.4969, 0.1885], ["H", "8k", 0.1166, 0.2905, 0.4059], ["H", "8k", 0.1142, 0.2978, 0.5885], ["Ni", "2a", 0, 0, 0], ["Pd", "2c", 0, 0, 0.5], ["C", "8k", 0.1096, 0.0034, 0.8205], ["O", "4g", 0, 0.2838, 0], ["O", "4j", 0, 0.5, 0.1487], ["O", "8k", 0.1882, 0.0098, 0.7466], ["O", "8k", 0.1891, 0.0023, 0.8966]], "relaxed_in": "r²SCAN+U+rVV10 (U = 2.4 eV on Ni)", "starting_structure": "a calculated one from the Materials Project"}, "values": {"gap_slope_with_pressure_meV_per_GPa": null, "gap_slope_with_log_volume_eV": null, "least_direct_gap_slope_with_log_volume_eV": null, "log_moment_slope_with_log_volume": null, "hydrostatic_bulk_modulus_GPa": 33.2}, "ground_state": {"method": "r²SCAN+U+rVV10", "program": "dft", "energy_above_hull_meV_per_atom": 50, "band_gap_eV": 3.54, "magnetic_order": "ferromagnetic", "kind_of_order_is_decided_in_this_method": false}, "notes_on_the_results": {"notes": ["With 2% less and more volume (steps of 0.02 in ln V), and the shape and atoms relaxed, in the same magnetic order, the pressure changes by +0.71 and −0.61 GPa, which is a bulk modulus of 33.2 GPa. Each 1% of volume changes a by 0.29%, b by 0.58% and c by 0.12%.", "The r²SCAN+U+rVV10 gap changes by −91 meV when squeezed and by +16 meV when stretched. Those make no single slope. The squeezed side alone gives a dE/d ln V of 4.54 eV and the stretched side 0.79, and neither counts as a result.", "The least direct gap changes by −75 meV when squeezed and by −15 meV when stretched. Those make no single slope. The squeezed side alone gives a dE/d ln V of 3.76 eV and the stretched side −0.75, and neither counts as a result.", "The moments are too weak for a slope, at 0.050 μB per atom. From the squeezed cell to the stretched one, the integral of the spin density's size is 0.050, 0.050 and 0.050 μB per atom.", "A small strain leads to a lower energy, so the structure may be unstable, and these results are for it with its symmetry kept.", "The remaining notes are on the crystal's structure and ground state.", "The magnetic order is undecided, since the lowest states are too close to rank with confidence. The spins lie 7.1 Å or more apart and hardly couple, so they would be paramagnetic at all but the lowest temperatures."]}, "run_times": {"this_property": ["r²SCAN+U+rVV10 relaxation in a fixed cell, 8 runs (42 atoms, 120 k-points, spin-polarised): from 68 s (3 steps) to 3.1 min (8 steps) on 16 vCPUs (Intel Xeon), summing to 15 min.", "r²SCAN+U+rVV10 single point with band energies, 3 runs (42 atoms, 120 k-points, spin-polarised): from 48 s (bands at 27 k-points) to 71 s (bands at 26 k-points) on 16 vCPUs (Intel Xeon), summing to 3.0 min.", "Together these used 4.7 vCPU-hours."]}}